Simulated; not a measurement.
{"material": "amorphous Al₅₅La₂₉Nb₁₆ oxide", "nominal_atomic_percent": {"Al": 20.68, "La": 10.9, "Nb": 6.02, "O": 62.41}, "how_its_cells_were_made": "The learned potential PET-MAD-S 1.6 cooled 6 melts of about 101 atoms (starting temperature 3600 to 3900 K) at 78 to 86 K/ps, with its pressure corrected to DFT's, to 45% of their starting temperature, and then to 300 K in a few ps. VASP, in r²SCAN+rVV10 without spin, then relaxed each glass's atoms and volume at 0 K. Springs kept the hot anions from pairing. So fast a quench leaves more disorder than a real glass has, and the composition may really crystallise or unmix.", "cell": "Number 5 of 6. One cell's values scatter about the glass's.", "atoms_in_the_cell": {"Al": 21, "La": 11, "Nb": 6, "O": 63}, "structure": {"method": "A learned potential's quench, last relaxed in r²SCAN+rVV10 by our DFT code.", "cubic_cell_side_angstrom": 10.886, "positions_angstrom": {"Al": [[3.95, 9.14, 10.43], [4.48, 1.34, 8.94], [8.56, 0.15, 7.99], [10.33, 0.32, 2.91], [7.27, 6.19, 3.29], [7.72, 0.25, 3.73], [0.36, 8.54, 0.04], [3.8, 0.22, 6.37], [8.28, 8.97, 1.51], [4.6, 10.7, 2.14], [0.47, 4.63, 0.55], [2.99, 1.54, 4.11], [9.75, 1.71, 5.89], [7.99, 5.3, 0.41], [2.22, 9.3, 2.16], [1.47, 4.53, 3.77], [5.68, 9.85, 8.12], [1.91, 6.63, 5.45], [0.86, 5.96, 8.76], [9.27, 6.89, 9.1], [2.84, 9.24, 4.94]], "La": [[5.52, 3.07, 1.26], [1.64, 1.14, 0.75], [2.16, 2.91, 6.67], [10.54, 7.31, 3.16], [6.16, 5.89, 8.73], [9.01, 3.3, 2.86], [1.04, 10.28, 8.04], [9.13, 5.38, 6.04], [3.54, 6.42, 1.47], [6.3, 2.67, 5.96], [8.63, 3.15, 9.14]], "Nb": [[4.66, 5.4, 4.56], [5.9, 8.73, 4.3], [3.38, 7.55, 7.8], [2.99, 3.89, 9.72], [7.24, 0.64, 10.83], [8.41, 8.69, 6.35]], "O": [[6.81, 7.67, 5.6], [9.65, 7.81, 5.36], [4.79, 10.39, 9.54], [0.68, 5.33, 5.17], [9.7, 9.96, 7.14], [0.87, 10.28, 2.6], [1.66, 4.34, 8.34], [6.1, 10.24, 3.07], [4.36, 4.31, 5.96], [3.69, 6.95, 5.83], [10.04, 5.37, 8.5], [6.96, 4.31, 10.26], [2.88, 0.91, 7.86], [4.72, 9.66, 5.41], [7.38, 9.77, 7.92], [10.66, 1.82, 2.08], [8.32, 1.55, 6.98], [3.58, 2.06, 10.44], [4.16, 1.76, 5.41], [1.51, 5.71, 10.46], [7.73, 7.89, 2.81], [9.59, 4.54, 0.41], [0.23, 1.57, 6.98], [7.52, 9.91, 5.03], [7.14, 1.91, 3.82], [9.85, 8.29, 1.1], [5.29, 0.51, 7.33], [4.71, 7.76, 0.23], [7.88, 2.13, 0.88], [5.65, 0.7, 1.03], [2.81, 9.31, 6.79], [4.52, 4.34, 3.0], [6.61, 5.1, 4.66], [1.9, 2.91, 4.19], [5.42, 7.04, 3.42], [9.48, 3.3, 5.21], [8.02, 6.72, 10.29], [5.19, 8.16, 7.98], [8.88, 0.78, 9.56], [3.77, 5.92, 8.64], [3.61, 9.2, 3.23], [6.3, 1.64, 9.49], [1.52, 6.85, 7.29], [3.31, 10.07, 0.94], [0.74, 10.19, 10.41], [8.99, 5.68, 3.66], [8.31, 7.25, 7.67], [3.6, 1.23, 2.54], [0.67, 4.92, 2.28], [7.43, 9.66, 0.17], [10.83, 7.64, 9.43], [1.33, 3.24, 10.77], [1.56, 7.93, 1.31], [2.72, 5.8, 3.87], [2.69, 8.54, 9.3], [8.76, 10.48, 2.39], [4.16, 4.66, 0.1], [1.5, 8.13, 4.57], [9.56, 0.71, 4.44], [7.4, 4.31, 7.48], [4.14, 3.15, 8.37], [7.15, 5.07, 1.9], [2.42, 0.11, 5.02]]}}, "density": {"method": "The volume that VASP's r²SCAN+rVV10 gave after the learned potential's quench.", "known_error": "It was 4% from the measured density (root mean square) in 45 oxide glasses and dense films.", "g_per_cm3": 4.71}, "thermal_conductivity": {"method": "Calculated by the harmonic theory of Allen and Feldman, in r²SCAN+rVV10 without spin, by our plane-wave PAW DFT code. That relaxed the cell's atoms again at its volume, to 0.003 eV/Å, and found its force constants by perturbation theory, at 500 eV and Γ. They were interpolated to 4×4×4 wavevectors, with the long-ranged forces of the Born charges. A mode's diffusivity sums its couplings to the others by the heat flux, and we gave that sum's delta function a Gaussian's standard deviation of 1.2 meV, which is four spacings of the lower half of the modes. The modes have Bose–Einstein statistics, and the structure is frozen at every temperature. Anharmonicity, the long free paths of sound waves, any electrons' heat and a film's interfaces are left out.", "known_error": "It usually reads low, and it failed its check on films. For about 55 bulk oxide glasses at room temperature, it gave a median 0.8 of the measured value, and 0.65 to 1.1 for eight in ten. About a quarter of those were measured as diffusivities, which we multiplied by our own heat capacities. For 19 oxide and nitride films the median was 0.8 too, but that range was 0.5 to 1.6, and it predicted the changes between one laboratory's films no better than assuming none. In–Zn and In–Ga–Zn oxides read 0.45 to 0.75, and no oxide of Hf or Zr could be checked. Other temperatures are nearly unchecked, and the cold values can be much lower still, as Si₃N₄'s was at 100 K.", "at_300_k_w_per_m_k": 0.852, "along_x_y_and_z_at_300_k_w_per_m_k": [0.777, 0.869, 0.908], "by_temperature_w_per_m_k": {"100 K": 0.384, "150 K": 0.556, "200 K": 0.686, "250 K": 0.782, "300 K": 0.852, "400 K": 0.941, "500 K": 0.992, "600 K": 1.02}}, "dielectric_response": {"method": "Perturbation theory in r²SCAN+rVV10 by our DFT code, on a shifted 2×2×2 mesh, with the ions' part from the harmonic modes at Γ. One soft mode can dominate that part in a cell.", "known_error": "These weren't themselves checked against measurements. In 356 oxide cells both constants were a median 2% above those of a method in VASP, whose static constant erred by about 25% against measured oxides. That one was 1.6 to 1.8 times too high for five of nine films with much La or Zr, and only 0.4 to 0.6 of the four highest measured constants, those of Nb₂O₅, SrTa₂O₆, LaLuO₃ and a bismuth borate.", "electronic_dielectric_constant": 3.67, "static_dielectric_constant": 15.9, "mean_born_charges_e": {"Al": 2.82, "La": 4.11, "Nb": 5.32, "O": -2.17}}, "run_times": ["r²SCAN+rVV10 relaxation, perturbation theory with a field and Allen–Feldman sums in our DFT code (101 atoms): 530 s on 16 vCPUs (AMD EPYC)."]}